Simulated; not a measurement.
{"formula": "La2Pd2GeAs", "space_group": "P-6m2", "property": "plasma frequency and Fermi velocity", "method": {"name": "r²SCAN", "program": "The DFT code and BoltzTraP2 26.3.1", "known_error": "In our tests on 28 metals, its plasma frequencies missed the measured ones by 13% in the median and were mostly too high, most of all in the magnets Fe and FeSn, at 1.7 and 2.6 times the measured."}, "notes": ["BoltzTraP2 interpolated the bands from 288 irreducible k-points. The sums over the Fermi surface are at 300 K, without spin–orbit coupling. The plasma frequency is Drude's, unscreened. All electrons are taken to have one mean free path λ, which isn't calculated. Correlations that make electrons heavier are left out."], "structure": {"cell": {"a": 4.371, "c": 8.28}, "sites": [["La", "2g", 0, 0, 0.2488], ["Pd", "1c", "1/3", "2/3", 0], ["Pd", "1f", "2/3", "1/3", 0.5], ["Ge", "1d", "1/3", "2/3", 0.5], ["As", "1e", "2/3", "1/3", 0]], "relaxed_in": "r²SCAN", "starting_structure": "a calculated one from the Open Quantum Materials Database"}, "values": {"plasma_frequency_eV": 3.06, "rms_fermi_velocity_1e5_m_per_s": 3.79, "resistivity_times_mean_free_path_1e-16_ohm_m2": 24.8, "lowest_plasma_frequency_eV": 1.2, "highest_plasma_frequency_eV": 3.65, "resistivity_times_mean_free_path_along_best_axis_1e-16_ohm_m2": 19.2, "resistivity_times_mean_free_path_along_worst_axis_1e-16_ohm_m2": 60.5}, "ground_state": {"method": "r²SCAN", "program": "dft", "energy_above_hull_meV_per_atom": 23, "magnetic_order": "none"}, "notes_on_the_results": {"notes": ["The plasma frequency is 3.65 eV in the ab plane and 1.20 along c, with a root mean square of 3.06. On their own k-mesh, these sums have 0.57 states per eV and atom at the Fermi level.", "The resistivity times λ is 19.2 × 10⁻¹⁶ Ω m² in the ab plane and 60.5 along c, with a harmonic mean of 24.8."]}, "run_times": {"this_property": ["r²SCAN single point with band energies, 2 runs (6 atoms, 405 k-points): 18 s (bands at 64 k-points) and 24 s (bands at 135 k-points) on 4 vCPUs (AMD EPYC).", "r²SCAN single point with band energies, 3 runs (6 atoms, 405 k-points): from 10 s (bands at 288 k-points) to 15 s (bands at 320 k-points) on 16 vCPUs (AMD EPYC), summing to 36 s.", "BoltzTraP2, band interpolation and Boltzmann transport, 3 runs (6 atoms, 4 bands): from 4 s (64 irreducible k-points) to 6 s (135 irreducible k-points) on 4 vCPUs (AMD EPYC), summing to 15 s.", "Together these used 13 vCPU-minutes."]}}